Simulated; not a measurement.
{"material": "A free film of α (corundum, R-3c) Al2O3 with (01-12) faces, 8 layers of cations thick, in a 2×2 cell, at its crystal's own lattice, bare, doped with 1 × (2 Mg for Al and 1 O vacancy) in the cell", "series": ["A free film of α (corundum, R-3c) Al2O3 with (01-12) faces, 8 layers of cations thick, in a 2×2 cell, at its crystal's own lattice, bare, doped with 1 × (a dopant's neutral group) in the cell. What changes is the dopant.", "A free film of Al2O3, 8 layers of cations thick, with 8 in each, at its crystal's own lattice, doped with 1 × (2 Mg for Al and 1 O vacancy) in the cell. What changes is the phase and its face."], "method": "Plane-wave PAW DFT in VASP 6.6.1, with static nuclei and a 600 eV cutoff, on a neutral periodic film of Al62Mg2O95 with 14 Å of vacuum and a dipole correction. It was cut from the crystal's r²SCAN+rVV10 structure (indexed on a cell of 4.750, 4.750 and 12.963 Å at 90.0°, 90.0° and 120.0°), with a face of 9.499 × 10.235 Å at 90.0°. Energies are on a 2×1 k-mesh that is shifted off Γ. There is no vibrational energy, substrate or electrode. The cell has 64 cation sites, 8 in each layer, so the dopants aren't dilute. At each depth the learned potential PET-MAD, with an electrostatic term of ours, searched their sites and surroundings, from the undoped film's r²SCAN+rVV10 structure. The dopants stay in the named layers of cations, or for an anion beside them, and anything that only balances their charge may lie about a layer further. The middle is only 3 layers under a face's, so it isn't the bulk. It is both central layers, which dopants may share, so the sign of the vacuum's step there can depend on which the search took. r²SCAN+rVV10 relaxed the lowest few, with every atom free and steps from PET-MAD, and the other functionals' values are single points on the lowest that keeps the phase, or failing that the lowest. For the solution energy the undoped film takes up 2 cations of rock-salt MgO and gives off 2 cations of corundum. By our own mark, a doped film keeps its phase if the bonds of the half of its cations that lie furthest from the dopants are, as vectors, within 0.16 Å of the undoped film's on average.", "known_errors": ["r²SCAN+rVV10's segregation energies, against 4 estimated from annealed surfaces (Y in ZrO2 and Al2O3, Ca in MgO and Mg in Al2O3): 143% off on average (our mark is 50%), and 3 are too large in size; 4 of 4 have the right sign. This missed our marks. Their trends across dopants, and the solution energies, are unchecked.", "The crystals' ionisation energies in HSE06, one-shot or self-consistent, against 9 from photoemission on oxides and GaN: 7% off on average (our mark is 10%), and 3 are too large in size; the changes between them are 71% off (mark 50%), and 24 of 27 go the right way. This missed our marks.", "A search with twice the effort, from another seed, found a lower form, by over 0.05 eV a cell, in 3 of 35 of the dopants' depths that keep their phase. The largest gain was 1.05 eV a cell, or 70% of their mean solution energy.", "In PBEsol, Quantum ESPRESSO's energies for each area differ from VASP's by 1.1% on average, in 82 of our bare films.", "On average over the 27 of our bare Al2O3 films that had both, one-shot HSE06 differs from self-consistent HSE06 by 0.2% in the energy for each area, +0.06 eV (+0.8%) in the ionisation energy and -0.01 eV (-0.2%) in the gap.", "A dopant's own empty level may be further off. One-shot gaps are wider than self-consistent ones by 10% in TiO2, 32% in CeO2, and within 5% of them in our other compounds that had both.", "A doped film often has several nearly tied forms, and which is lowest can change the vacuum's step by 1 eV, or as much as its whole size."], "doubts": ["Some of these results are doubtful; see the notes after them."], "thickness_at_the_crystal's_density_nm": 1.39, "segregation_energy_eV_per_Mg": {"about": "The film's energy with the dopants there, over that with them in its middle.", "in the top layer": {"r²SCAN+rVV10": -1.309, "r²SCAN": -1.247, "PBEsol": -1.205, "LDA": -1.24, "methods_agree_on_the_sign": "yes"}, "in the second layer": {"r²SCAN+rVV10": -0.987, "r²SCAN": -0.954, "PBEsol": -0.865, "LDA": -0.858, "methods_agree_on_the_sign": "yes"}}, "about_the_sites": "Coordinations are Hoppe's effective ones, with their weighted bond lengths, and charges are Bader's. A vacancy's place is the undoped film's O site that is left over when the others are paired with the doped film's anions. Those often move so that two or more sites share the vacancy, and another of them, a few Å away, could then as well have been given.", "with_the_dopants": {"in the top layer": {"search": "PET-MAD relaxed 796 starts, of which 0 left the phase, and r²SCAN+rVV10 relaxed 2. The others ended +0.11 eV from this one.", "r²SCAN+rVV10_change_in_the_bonds_far_from_them_A": 0.0, "that_change_in_each_layer_from_the_top_A": [0.23, 0.12, 0.03, 0.01, 0.0, 0.0, 0.0, 0.0], "solution_energy_eV_per_Mg": {"r²SCAN+rVV10": 0.357, "r²SCAN": 0.364, "PBEsol": 0.357, "LDA": 0.334, "methods_agree_on_the_sign": "yes"}, "change_from_the_undoped_film_in_the_top's_vacuum_over_the_bottom's_eV": {"r²SCAN+rVV10": -0.48, "r²SCAN": -0.48, "PBEsol": -0.46, "LDA": -0.46}, "r²SCAN+rVV10_sites": [{"what": "Mg", "depth_under_the_top_layer_A": -0.17, "coordination": 3.8, "bond_A": 1.958, "bader_charge_e": 1.67}, {"what": "Mg", "depth_under_the_top_layer_A": -0.12, "distances_to_those_before_A": [3.78], "coordination": 3.7, "bond_A": 1.939, "bader_charge_e": 1.66}, {"what": "O vacancy", "depth_under_the_top_layer_A": -0.37, "distances_to_those_before_A": [1.99, 2.05]}]}, "in the second layer": {"search": "PET-MAD relaxed 796 starts, of which 0 left the phase, and r²SCAN+rVV10 relaxed 3. The others ended +0.03 and +0.14 eV from this one.", "r²SCAN+rVV10_change_in_the_bonds_far_from_them_A": 0.0, "that_change_in_each_layer_from_the_top_A": [0.26, 0.18, 0.05, 0.03, 0.01, 0.0, 0.0, 0.0], "solution_energy_eV_per_Mg": {"r²SCAN+rVV10": 0.679, "r²SCAN": 0.657, "PBEsol": 0.697, "LDA": 0.716, "methods_agree_on_the_sign": "yes"}, "change_from_the_undoped_film_in_the_top's_vacuum_over_the_bottom's_eV": {"r²SCAN+rVV10": -0.19, "r²SCAN": -0.19, "PBEsol": -0.18, "LDA": -0.18}, "r²SCAN+rVV10_sites": [{"what": "Mg", "depth_under_the_top_layer_A": 1.4, "coordination": 4.8, "bond_A": 1.985, "bader_charge_e": 1.66}, {"what": "Mg", "depth_under_the_top_layer_A": 1.28, "distances_to_those_before_A": [3.49], "coordination": 5.6, "bond_A": 2.058, "bader_charge_e": 1.67}, {"what": "O vacancy", "depth_under_the_top_layer_A": -0.39, "distances_to_those_before_A": [2.07, 4.06]}]}, "in the middle": {"search": "PET-MAD relaxed 796 starts, of which 0 left the phase, and r²SCAN+rVV10 relaxed 3. The others ended +0.11 and +0.12 eV from this one.", "r²SCAN+rVV10_change_in_the_bonds_far_from_them_A": 0.02, "that_change_in_each_layer_from_the_top_A": [0.0, 0.01, 0.02, 0.03, 0.19, 0.19, 0.03, 0.02], "solution_energy_eV_per_Mg": {"r²SCAN+rVV10": 1.666, "r²SCAN": 1.611, "PBEsol": 1.562, "LDA": 1.574, "methods_agree_on_the_sign": "yes"}, "change_from_the_undoped_film_in_the_top's_vacuum_over_the_bottom's_eV": {"r²SCAN+rVV10": 0.28, "r²SCAN": 0.28, "PBEsol": 0.26, "LDA": 0.26}, "r²SCAN+rVV10_sites": [{"what": "Mg", "depth_under_the_top_layer_A": 6.8, "coordination": 4.7, "bond_A": 1.961, "bader_charge_e": 1.66}, {"what": "Mg", "depth_under_the_top_layer_A": 6.8, "distances_to_those_before_A": [3.72], "coordination": 4.8, "bond_A": 1.972, "bader_charge_e": 1.66}, {"what": "O vacancy", "depth_under_the_top_layer_A": 7.56, "distances_to_those_before_A": [2.11, 1.95]}]}}, "r²SCAN+rVV10_structure_with_the_dopants_in_the_top_layer": {"cell_A": [[9.499, 0.0, 0.0], [0.0, 10.235, 0.0], [0.0, 0.0, 26.6]], "fractional_positions": {"O": "0.0879 0.0464 0.7364; 0.0676 0.5505 0.7361; 0.6670 0.7967 0.7323; 0.1705 0.2999 0.7322; 0.6689 0.2963 0.7321; 0.5766 0.0469 0.7320; 0.5769 0.5468 0.7317; 0.3916 0.7473 0.7016; 0.9035 0.2391 0.6981; 0.8946 0.7337 0.6980; 0.3425 0.9859 0.6979; 0.4018 0.2340 0.6975; 0.8448 0.4873 0.6968; 0.8389 0.9960 0.6962; 0.3575 0.4766 0.6939; 0.1706 0.6829 0.6556; 0.0792 0.9220 0.6540; 0.0792 0.4254 0.6530; 0.1720 0.1710 0.6524; 0.5742 0.9206 0.6517; 0.6671 0.6721 0.6516; 0.6706 0.1718 0.6513; 0.5817 0.4195 0.6508; 0.9233 0.5910 0.6048; 0.4206 0.5913 0.6046; 0.9240 0.0893 0.6045; 0.8266 0.8401 0.6045; 0.8287 0.3393 0.6039; 0.4222 0.0892 0.6038; 0.3275 0.3385 0.6036; 0.3300 0.8399 0.6022; 0.1530 0.5249 0.5635; 0.0974 0.7747 0.5632; 0.0971 0.2749 0.5630; 0.1538 0.0239 0.5628; 0.6526 0.5248 0.5624; 0.6535 0.0243 0.5623; 0.5974 0.7746 0.5621; 0.5976 0.2743 0.5621; 0.9233 0.4594 0.5237; 0.9238 0.9585 0.5237; 0.4227 0.4592 0.5236; 0.8274 0.7090 0.5235; 0.8278 0.2084 0.5234; 0.3263 0.7084 0.5233; 0.3270 0.2086 0.5232; 0.4234 0.9592 0.5229; 0.0773 0.6246 0.4727; 0.1729 0.3748 0.4726; 0.0775 0.1244 0.4725; 0.6733 0.3746 0.4724; 0.5771 0.6245 0.4724; 0.6734 0.8745 0.4723; 0.1727 0.8744 0.4722; 0.5776 0.1246 0.4722; 0.8473 0.5588 0.4334; 0.9033 0.3089 0.4334; 0.4032 0.3089 0.4333; 0.9032 0.8088 0.4333; 0.8474 0.0588 0.4333; 0.3473 0.5586 0.4333; 0.4031 0.8087 0.4332; 0.3473 0.0588 0.4331; 0.0772 0.4933 0.3917; 0.1731 0.2433 0.3917; 0.0773 0.9933 0.3916; 0.1731 0.7430 0.3916; 0.5773 0.4932 0.3916; 0.6732 0.7431 0.3916; 0.6733 0.2432 0.3916; 0.5774 0.9931 0.3915; 0.9231 0.1631 0.3439; 0.9230 0.6630 0.3439; 0.8274 0.4131 0.3439; 0.3273 0.4130 0.3439; 0.8275 0.9130 0.3439; 0.4230 0.6630 0.3439; 0.4231 0.1631 0.3439; 0.3274 0.9130 0.3439; 0.0981 0.3446 0.2982; 0.1523 0.0946 0.2981; 0.1523 0.5945 0.2981; 0.0981 0.8445 0.2981; 0.5981 0.3445 0.2981; 0.6523 0.5945 0.2981; 0.6523 0.0945 0.2981; 0.5981 0.8445 0.2981; 0.9196 0.5376 0.2637; 0.9196 0.0377 0.2637; 0.8309 0.2876 0.2636; 0.3308 0.2876 0.2636; 0.4195 0.5376 0.2636; 0.8309 0.7876 0.2636; 0.4196 0.0376 0.2636; 0.3308 0.7876 0.2636", "Mg": "0.9866 0.8879 0.7250; 0.2506 0.6113 0.7231", "Al": "0.0120 0.3857 0.7179; 0.2370 0.1353 0.7177; 0.5121 0.8846 0.7171; 0.7323 0.1350 0.7163; 0.7343 0.6318 0.7159; 0.5145 0.3805 0.7147; 0.0001 0.6014 0.6708; 0.9991 0.0942 0.6706; 0.4951 0.5981 0.6690; 0.7497 0.8490 0.6688; 0.7536 0.3478 0.6683; 0.4975 0.0971 0.6681; 0.2507 0.3453 0.6681; 0.2538 0.8519 0.6631; 0.0002 0.9156 0.5908; 0.2478 0.6653 0.5904; 0.9999 0.4167 0.5902; 0.7501 0.6651 0.5897; 0.7515 0.1649 0.5893; 0.2499 0.1652 0.5893; 0.5003 0.4147 0.5893; 0.5021 0.9163 0.5881; 0.0009 0.1328 0.5370; 0.0001 0.6336 0.5370; 0.2494 0.3831 0.5368; 0.7501 0.3833 0.5367; 0.4997 0.6337 0.5366; 0.7510 0.8829 0.5365; 0.5006 0.1340 0.5362; 0.2497 0.8831 0.5359; 0.9995 0.4502 0.4594; 0.9994 0.9502 0.4593; 0.4997 0.4501 0.4593; 0.7507 0.6999 0.4592; 0.7511 0.2001 0.4592; 0.2507 0.1999 0.4591; 0.2507 0.6996 0.4591; 0.5000 0.9499 0.4588; 0.0005 0.6679 0.4065; 0.0006 0.1680 0.4065; 0.2498 0.4180 0.4065; 0.7499 0.4180 0.4065; 0.7501 0.9178 0.4064; 0.5006 0.6679 0.4064; 0.5007 0.1682 0.4064; 0.2498 0.9179 0.4064; 0.0018 0.4853 0.3270; 0.2486 0.2353 0.3269; 0.0018 0.9853 0.3269; 0.5018 0.4852 0.3269; 0.2486 0.7352 0.3269; 0.7486 0.2352 0.3269; 0.7486 0.7352 0.3269; 0.5018 0.9852 0.3269; 0.9863 0.2004 0.2789; 0.9863 0.7004 0.2789; 0.2641 0.4504 0.2789; 0.7642 0.4504 0.2789; 0.7642 0.9504 0.2789; 0.2641 0.9503 0.2789; 0.4862 0.7003 0.2789; 0.4862 0.2004 0.2789"}}, "notes_on_the_results": {"doubts": ["With the dopants in the second layer, the O vacancy has ended at or partly at the top face, so the values there include its own segregation."]}, "run_times": ["a crystal's r²SCAN+rVV10 relaxation in VASP, with steps from PET-MAD, 2 runs (2 to 10 atoms): 75 to 409 s each on 8 vCPUs (AMD EPYC).", "a search of the faces with the learned potential PET-MAD, 4 runs (40 to 160 atoms): 168 to 1,163 s each on 16 vCPUs (AMD EPYC).", "a film's r²SCAN+rVV10 relaxation in VASP, with steps from PET-MAD (40 atoms): 369 s on 16 vCPUs (AMD EPYC).", "a film's r²SCAN+rVV10 relaxation in VASP, with steps from PET-MAD, 9 runs (159 to 160 atoms): 1,063 to 2,197 s each on 32 vCPUs (AMD EPYC, Intel Xeon).", "a search of the dopants' sites with the learned potential PET-MAD, 12 runs (159 atoms): 400 to 607 s each on 32 vCPUs (AMD EPYC, Intel Xeon).", "a film's single points in VASP, in r²SCAN+rVV10, r²SCAN, PBEsol and the LDA, with Bader's charges by critic2, 4 runs (159 to 160 atoms): 2,561 to 3,594 s each on 32 vCPUs (AMD EPYC, Intel Xeon).", "a crystal's single points in VASP, in r²SCAN+rVV10, r²SCAN, PBEsol and the LDA, with Bader's charges by critic2 (40 atoms): 371 s on 16 vCPUs (AMD EPYC).", "a crystal's single points in VASP, in r²SCAN+rVV10, r²SCAN, PBEsol and the LDA, with Bader's charges by critic2, 2 runs (2 to 10 atoms): 68 to 185 s each on 8 vCPUs (AMD EPYC)."]}